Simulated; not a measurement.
{"formula": "Na2S", "space_group": "Fm-3m", "property": "point defect", "of": {"defect": "Cl on S's site"}, "method": {"name": "r²SCAN supercell at one k-point, searched from several starting structures in PBEsol, corrected for its size, and set against HSE06's band edges", "program": "VASP 6.6.1, with our DFT code for the band edges and the permittivity, and pydefect 0.10.1 for the correction"}, "notes": ["Charges from +1 to −1 were calculated, in a supercell of 48 atoms whose images lie 11.3 Å apart. There, at one mean-value k-point, away from Γ, VASP relaxed nine defect structures with PBEsol, and then, with r²SCAN, the best at each charge that the defect held. A relaxation stops, often at its first step in the second functional, once it is predicted to gain under 4 meV more in the first or 8 meV in the second, and that gain is counted. One that runs out of steps may have up to 50 meV left. The size correction (after Kumagai and Oba) uses a static permittivity of 6.2.", "The remaining notes are on the crystal's structure and ground state.", "The gap in r²SCAN is typically 20 to 30% too narrow, by our tests."], "caution": "Some of these results are doubtful; see the notes after them.", "structure": {"cell": {"a": 6.509}, "sites": [["Na", "8c", 0.25, 0.25, 0.25], ["S", "4a", 0, 0, 0]], "relaxed_in": "r²SCAN", "starting_structure": "a measured one from the Crystallography Open Database"}, "values": {"host_band_gap_eV": 3.53, "stable_charges": [1, 0], "transition_levels": [{"charges": "+1/0", "above_valence_band_eV": 3.42, "below_conduction_band_eV": 0.11, "kind": "shallow donor"}], "formation_energy_with_fermi_level_at_valence_band_top_eV": {"+1": -2.38, "0": 1.04}, "formation_energy_with_fermi_level_in_mid_gap_eV": -0.61, "growth_for_these_energies": {"favours_the_defect": "most", "chemical_potentials_from_elements_at_0_K_eV": {"Cl": -4.2, "S": -3.82}, "in_equilibrium_with": ["elemental Na", "solid NaCl from the Materials Project"]}}, "ground_state": {"method": "r²SCAN", "program": "our DFT code", "energy_above_hull_meV_per_atom": 0, "magnetic_order": "none"}, "notes_on_the_results": {"notes": ["Aligned by the mean electrostatic potential, HSE06's valence-band top lies 0.42 eV below r²SCAN's, and its conduction-band bottom level with r²SCAN's, whose gap is 3.11 eV with the supercell's settings. Unless it is said below, a deep level stays put while those edges move, so its depth changes by that edge's shift.", "The level (+1/0) is shallow: no deeper state of its electron was found by a search that began in PBEsol, and a hydrogen-like model with a calculated band mass of 0.32 free-electron masses binds it by roughly 0.11 eV.", "At a charge of +1, it has 8 Na at 2.96 to 2.99 Å, where S had 8 Na at 2.82 Å.", "At a charge of −1 the extra electrons spread widely from each of the search's usual starting structures that settled in PBEsol, whose conduction band lies too low. So three distorted starting structures were relaxed again at a k-point where that band lies 0.99 eV higher. None gave a settled structure with those electrons localised in the gap. A DX centre isn't ruled out.", "Cl₂ is taken as no richer than at 1000 K and 1 bar, and all else is at 0 K. With the Fermi level less than 2.38 eV above the valence-band top its energy is below zero, so it would form until it had pushed the Fermi level back.", "Only the nearest neighbours are listed, so longer bonds may be left out. HSE06 often makes so wide a gap too narrow, by a few tenths of an eV or, in the widest, by over 2 eV, so levels may lie further from one edge or both than is given, and one just inside the true gap may be missed. The edges' error also passes into the formation energies of charged states, and of those with a shallow or localised carrier.", "The remaining notes are on the crystal's structure and ground state.", "Learned potentials relaxed some other structures of this formula and put them higher, and DFT didn't calculate them, so one may still be lower."], "on_the_method": {"known_error": "Twenty donors' levels were 0.15 eV from measured ones on average, but the seven deeper than 0.1 eV were 0.4 off and the worst 1.4; formation energies were 0.5 eV off for Schottky and Frenkel pairs, nearly all in halides, and a like calculation of neutral oxygen vacancies was 0.8 eV off."}}, "run_times": {"this_property": ["Our DFT code, r²SCAN single point (3 atoms, 5×5×5 k-mesh): 5 s on 4 vCPUs (AMD EPYC).", "Our DFT code, HSE06 single point with band energies (3 atoms, 4×4×4 k-mesh, bands at 1 k-point): 8 s on 16 vCPUs (AMD EPYC).", "Our DFT code, r²SCAN single point with band energies (3 atoms, 7×7×7 k-mesh, bands at 4 k-points): 5 s on 4 vCPUs (AMD EPYC).", "Our DFT code, r²SCAN DFPT Γ-point phonons, permittivity and Born charges with their ground state (3 atoms, 5×5×5 k-mesh, further k-points of its own for the field's response): 16 s on 4 vCPUs (Intel Xeon).", "pydefect, finite-size charge corrections, 8 runs: 2 to 4 s each on 4 vCPUs (Intel Xeon), summing to 28 s.", "Its runs, timed or not, include those on the perfect crystal, and any on an element, but not those behind its hull of competing phases."]}}